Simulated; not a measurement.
{"formula": "ScTi2Ga4", "space_group": "I4/mmm", "property": "relaxed structure and formation energy", "method": {"name": "r²SCAN", "program": "dft", "known_error": "On alloys and other crystals with few anions or none in our tests, it missed measured formation enthalpies by 0.05 eV per atom and volumes by 1.5% on average."}, "notes": ["A learned potential took the relaxation's first steps, and DFT finished it. No distortion of lower symmetry was looked for, except any that an order of spins or orbitals brings, so the crystal may be unstable against one.", "The hull is built from a list of measured and predicted phases of these elements, in the same method. Most of those were relaxed by a learned potential and then loosely by DFT, which in a few left the potential's cell as it was.", "In our tests the cohesive energies of 22 transition metals missed by 0.4 eV per atom on average, and a compound carries its elements' errors in proportion.", "The states at the Fermi level are averaged over about 0.1 eV.", "Our list of phases has no other structure of this formula, so none was compared.", "r²SCAN can give a metal moments that are too large, or that the real one lacks, and can choose the wrong order."], "structure": {"cell": {"a": 6.552, "c": 5.484}, "sites": [["Sc", "2a", 0, 0, 0], ["Ti", "4d", 0, 0.5, 0.25], ["Ga", "8h", 0.3014, 0.3014, 0]], "relaxed_in": "r²SCAN", "before_relaxation": {"source": "a calculated one from the Materials Project", "space_group": "I4/mmm", "cell": {"a": 6.582, "c": 5.407}, "sites": [["Sc", "2a", 0, 0, 0], ["Ti", "4d", 0, 0.5, 0.25], ["Ga", "8h", 0.3009, 0.3009, 0]]}}, "values": {"formation_energy_eV_per_atom": -0.578, "energy_above_hull_meV_per_atom": 0, "cohesive_energy_eV_per_atom": 4.11, "band_gap_eV": 0.0, "states_at_fermi_level_per_eV_per_atom": 0.49, "unenhanced_sommerfeld_coefficient_mJ_per_K2_per_mol_of_atoms": 1.16, "density_g_per_cm3": 5.92, "volume_Å3_per_atom": 16.81, "magnetic_order": "antiferromagnetic", "kind_of_order_is_decided_in_this_method": true, "net_moment_μB_per_formula_unit": 0.0, "dimensions_of_bonding": 3, "is_polar": false, "nearest_neighbours_Å": {"Ga–Ga": 2.6, "Ti–Ga": 2.73, "Sc–Ga": 2.79}, "neighbours": {"Sc": "12 Ga (4 at 2.79 and 8 at 3.30 Å) and 8 Ti at 3.55 Å", "Ti": "8 Ga at 2.73 Å, 2 Ti at 2.74 Å and 4 Sc at 3.55 Å", "Ga": "4 Ga (2 at 2.60 and 2 at 2.90 Å), 4 Ti at 2.73 Å and 3 Sc (1 at 2.79 and 2 at 3.30 Å)"}, "lowest_mixture_of_other_formulas": [{"formula": "Sc3Ga5", "space_group": "Pnma", "share_of_atoms": 0.381, "formation_energy_eV_per_atom": -0.655, "structure_is_from": "the Materials Project"}, {"formula": "TiGa", "space_group": "P4/mmm", "share_of_atoms": 0.381, "formation_energy_eV_per_atom": -0.527, "structure_is_from": "the Materials Project"}, {"formula": "Ti2Ga3", "space_group": "P4/m", "share_of_atoms": 0.238, "formation_energy_eV_per_atom": -0.507, "structure_is_from": "the Materials Project"}], "energy_above_that_mixture_meV_per_atom": -7}, "notes_on_the_results": {"notes": ["The formation energy is relative to hcp Sc (ferromagnetic in r²SCAN, unlike the real metal; the moments lower it by about 40 meV per atom), ω-Ti (lower in r²SCAN than its usual form) and α-Ga.", "The relaxed crystal is itself among the listed phases, one from the Materials Project, and the Materials Project or the COD lists a sample in its space group."]}, "run_times": {"relaxation_and_ground_state": ["r²SCAN single point, 10 runs: from 10 s (7 atoms, 360 k-points, light settings) to 2.1 min (14 atoms, 180 k-points, spin-polarised, light settings) on 4 vCPUs, summing to 10 min.", "r²SCAN single point, 11 runs (spin-polarised): from 9 s (14 atoms, 180 k-points, light settings) to 3.4 min (28 atoms, 192 k-points) on 16 vCPUs, summing to 8.5 min.", "r²SCAN relaxation, 2 runs (7 atoms, 7×7×7 k-mesh, spin-polarised, 4 steps): 17 to 26 s each on 16 vCPUs.", "r²SCAN single point with band energies, 2 runs (14 atoms, 384 k-points, bands at 100 k-points, spin-polarised): 16 to 49 s each on 16 vCPUs.", "Together these used 3.4 vCPU-hours."]}}